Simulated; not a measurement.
{"formula": "CaNb2O6", "space_group": "Pbcn", "property": "cell", "units": {"volume": "Å³ per atom", "a": "Å", "b": "Å", "c": "Å"}, "notes": ["The measured volume is a single paper's, mostly at room temperature, and other papers' can differ from it by 1 or 2%.", "A calculated cell leaves out zero-point and thermal expansion, unless its method names them.", "The starting structure is a measured one from the Crystallography Open Database, with 36 atoms in the primitive cell.", "A method without structure_from relaxed the crystal itself. Its time sums all of its runs on this crystal, with any search of magnetic orders. A method with structure_from starts from that ground state, whose runs its time leaves out, and so does one with relaxed_again_from, which then relaxes the crystal by its own method. Runs on elements and free atoms, which many crystals share, are mostly left out too. Machines differ, so like runs' times can differ severalfold. K-points are counted before symmetry."], "calculated": {"learned potentials": [{"method": "MACE-MPA-0 (a learned potential that was trained on PBE), at its own relaxed structure and not DFT's", "program": "UPET 0.3.1; MACE 0.3.16; ASE 3.30", "calculation": "a look by learned potentials", "values": {"volume": 13.16}, "vCPU_hours": 0.82, "longest_run": "The learned potentials MACE-MPA-0, PET-MAD, PET-OMat and PET-OMATPES, relaxation in each (88 atoms): 2.0 min on 4 vCPUs (AMD EPYC)", "time_is_shared_with": ["PET-MAD", "PET-OMATPES", "PET-OMat"]}, {"method": "PET-MAD (a learned potential that was trained on r²SCAN), at its own relaxed structure and not DFT's", "program": "UPET 0.3.1; MACE 0.3.16; ASE 3.30", "calculation": "a look by learned potentials", "values": {"volume": 12.53}, "vCPU_hours": 0.82, "longest_run": "The learned potentials MACE-MPA-0, PET-MAD, PET-OMat and PET-OMATPES, relaxation in each (88 atoms): 2.0 min on 4 vCPUs (AMD EPYC)", "time_is_shared_with": ["PET-OMATPES", "PET-OMat", "MACE-MPA-0"]}, {"method": "PET-OMat (a learned potential that was trained on PBE), at its own relaxed structure and not DFT's", "program": "UPET 0.3.1; MACE 0.3.16; ASE 3.30", "calculation": "a look by learned potentials", "values": {"volume": 13.19}, "vCPU_hours": 0.82, "longest_run": "The learned potentials MACE-MPA-0, PET-MAD, PET-OMat and PET-OMATPES, relaxation in each (88 atoms): 2.0 min on 4 vCPUs (AMD EPYC)", "time_is_shared_with": ["PET-MAD", "PET-OMATPES", "MACE-MPA-0"]}, {"method": "PET-OMATPES (a learned potential that was trained on r²SCAN), at its own relaxed structure and not DFT's", "program": "UPET 0.3.1; MACE 0.3.16; ASE 3.30", "calculation": "a look by learned potentials", "values": {"volume": 12.79}, "vCPU_hours": 0.82, "longest_run": "The learned potentials MACE-MPA-0, PET-MAD, PET-OMat and PET-OMATPES, relaxation in each (88 atoms): 2.0 min on 4 vCPUs (AMD EPYC)", "time_is_shared_with": ["PET-MAD", "PET-OMat", "MACE-MPA-0"]}], "the local density approximation": [{"method": "LDA", "program": "our DFT code", "values": {"volume": 11.96, "a": 14.827, "b": 5.639, "c": 5.148}, "vCPU_hours": 0.37, "longest_run": "Our DFT code, LDA single point (36 atoms, 24 k-points, spin-polarised): 82 s on 4 vCPUs (AMD EPYC)"}], "GGAs": [{"method": "AM05", "program": "VASP 6.6.1", "values": {"volume": 12.59, "a": 14.977, "b": 5.825, "c": 5.197}}, {"method": "BLYP", "program": "our DFT code", "values": {"volume": 13.46, "a": 15.189, "b": 6.037, "c": 5.282}, "vCPU_hours": 0.62, "longest_run": "Our DFT code, BLYP relaxation (36 atoms, 24 k-points, 13 steps): 89 s on 16 vCPUs (AMD EPYC)"}, {"method": "PBE", "program": "VASP 6.6.1", "values": {"volume": 13.0, "a": 15.085, "b": 5.917, "c": 5.242}}, {"method": "PBE", "program": "our DFT code", "values": {"volume": 13.01, "a": 15.088, "b": 5.92, "c": 5.242}, "vCPU_hours": 0.33, "longest_run": "Our DFT code, PBE relaxation (36 atoms, 24 k-points, 10 steps): 50 s on 16 vCPUs (Intel Xeon)"}, {"method": "PBEsol", "program": "our DFT code", "values": {"volume": 12.43, "a": 14.952, "b": 5.763, "c": 5.192}, "vCPU_hours": 0.28, "longest_run": "Our DFT code, PBEsol single point (36 atoms, 24 k-points, spin-polarised): 68 s on 4 vCPUs (AMD EPYC)"}, {"method": "PBEsol", "program": "VASP 6.6.1", "values": {"volume": 12.42, "a": 14.948, "b": 5.762, "c": 5.193}}, {"method": "revPBE", "program": "our DFT code", "values": {"volume": 13.38, "a": 15.184, "b": 6.02, "c": 5.269}, "vCPU_hours": 0.62, "longest_run": "Our DFT code, revPBE single point (36 atoms, 24 k-points, spin-polarised): 90 s on 4 vCPUs (AMD EPYC)"}, {"method": "RPBE", "program": "our DFT code", "values": {"volume": 13.51, "a": 15.211, "b": 6.059, "c": 5.279}, "vCPU_hours": 0.61, "longest_run": "Our DFT code, RPBE single point (36 atoms, 24 k-points, spin-polarised): 81 s on 4 vCPUs (AMD EPYC)"}], "GGAs with dispersion forces": [{"method": "BEEF-vdW", "program": "VASP 6.6.1", "values": {"volume": 13.15, "a": 15.123, "b": 5.948, "c": 5.264}}, {"method": "optB86b-vdW", "program": "VASP 6.6.1", "values": {"volume": 12.56, "a": 14.998, "b": 5.77, "c": 5.224}}, {"method": "optB88-vdW", "program": "VASP 6.6.1", "values": {"volume": 12.7, "a": 15.025, "b": 5.81, "c": 5.237}}, {"method": "PBE+D3", "program": "our DFT code", "values": {"volume": 12.61, "a": 14.998, "b": 5.799, "c": 5.22}, "vCPU_hours": 0.24, "longest_run": "Our DFT code, PBE+D3 relaxation (36 atoms, 24 k-points, 9 steps): 30 s on 16 vCPUs (AMD EPYC)"}, {"method": "rev-vdW-DF2", "program": "VASP 6.6.1", "values": {"volume": 12.61, "a": 15.006, "b": 5.786, "c": 5.226}}, {"method": "revPBE+D3", "program": "our DFT code", "values": {"volume": 12.6, "a": 14.997, "b": 5.793, "c": 5.223}, "vCPU_hours": 0.48, "longest_run": "Our DFT code, revPBE+D3 single point (36 atoms, 24 k-points, spin-polarised): 94 s on 4 vCPUs (AMD EPYC)"}, {"method": "rVV10", "program": "VASP 6.6.1", "values": {"volume": 12.92, "a": 15.089, "b": 5.853, "c": 5.267}}, {"method": "vdW-DF-cx", "program": "VASP 6.6.1", "values": {"volume": 12.44, "a": 14.974, "b": 5.741, "c": 5.211}}, {"method": "vdW-DF2", "program": "VASP 6.6.1", "values": {"volume": 13.49, "a": 15.218, "b": 6.002, "c": 5.317}}, {"method": "vdW-DF3-opt2", "program": "VASP 6.6.1", "values": {"volume": 12.54, "a": 14.99, "b": 5.77, "c": 5.219}}], "meta-GGAs": [{"method": "LAK", "program": "VASP 6.6.1", "values": {"volume": 12.83, "a": 15.058, "b": 5.845, "c": 5.248}}, {"method": "MS2", "program": "VASP 6.6.1", "values": {"volume": 12.56, "a": 15.013, "b": 5.782, "c": 5.207}}, {"method": "revTPSS", "program": "VASP 6.6.1", "values": {"volume": 12.64, "a": 15.059, "b": 5.778, "c": 5.228}}, {"method": "r²SCAN", "program": "our DFT code", "values": {"volume": 12.58, "a": 15.001, "b": 5.784, "c": 5.218}, "vCPU_hours": 0.56, "longest_run": "Our DFT code, r²SCAN relaxation (36 atoms, 24 k-points, 8 steps): 72 s on 16 vCPUs (Intel Xeon)"}, {"method": "r²SCAN", "program": "VASP 6.6.1", "values": {"volume": 12.57, "a": 14.998, "b": 5.783, "c": 5.217}}, {"method": "r²SCAN", "program": "ABINIT 10.8.3", "values": {"volume": 12.57, "a": 14.997, "b": 5.783, "c": 5.217}}, {"method": "r²SCAN+D3", "program": "our DFT code", "values": {"volume": 12.4, "a": 14.964, "b": 5.734, "c": 5.205}, "vCPU_hours": 0.73, "longest_run": "Our DFT code, r²SCAN+D3 relaxation (36 atoms, 24 k-points, 8 steps): 92 s on 16 vCPUs (Intel Xeon)"}, {"method": "r²SCAN+D4", "program": "our DFT code", "values": {"volume": 12.46, "a": 14.973, "b": 5.752, "c": 5.207}, "vCPU_hours": 0.69, "longest_run": "Our DFT code, r²SCAN+D4 relaxation (36 atoms, 24 k-points, 7 steps): 73 s on 16 vCPUs (AMD EPYC)"}, {"method": "r²SCAN+rVV10", "program": "our DFT code", "values": {"volume": 12.39, "a": 14.968, "b": 5.726, "c": 5.206}, "vCPU_hours": 0.77, "longest_run": "Our DFT code, r²SCAN+rVV10 single point (36 atoms, 24 k-points, spin-polarised): 59 s on 16 vCPUs (AMD EPYC)"}, {"method": "SCAN", "program": "VASP 6.6.1", "values": {"volume": 12.45, "a": 14.964, "b": 5.743, "c": 5.214}}], "hybrid functionals": [{"method": "B3LYP", "program": "our DFT code", "values": {"volume": 13.01, "a": 15.071, "b": 5.935, "c": 5.237}, "vCPU_hours": 2.9, "longest_run": "Our DFT code, B3LYP relaxation (36 atoms, 9 k-points, 8 steps): 5.2 min on 16 vCPUs (Intel Xeon)"}, {"method": "HSE06", "program": "our DFT code", "values": {"volume": 12.62, "a": 14.985, "b": 5.83, "c": 5.199}, "vCPU_hours": 5.1, "longest_run": "Our DFT code, HSE06 relaxation (36 atoms, 9 k-points, 10 steps): 12 min on 16 vCPUs (AMD EPYC)"}, {"method": "HSE06", "program": "VASP 6.6.1", "values": {"volume": 12.6, "a": 14.981, "b": 5.826, "c": 5.196}}, {"method": "HSE06+D3", "program": "our DFT code", "values": {"volume": 12.17, "a": 14.882, "b": 5.693, "c": 5.172}, "vCPU_hours": 3.2, "longest_run": "Our DFT code, HSE06+D3 relaxation (36 atoms, 8 k-points, 6 steps): 7.4 min on 16 vCPUs (AMD EPYC)"}, {"method": "HSEsol", "program": "our DFT code", "values": {"volume": 12.23, "a": 14.889, "b": 5.722, "c": 5.166}, "vCPU_hours": 3.7, "longest_run": "Our DFT code, HSEsol relaxation (36 atoms, 9 k-points, 7 steps): 9.2 min on 16 vCPUs (AMD EPYC)"}, {"method": "PBE0", "program": "our DFT code", "values": {"volume": 12.6, "a": 14.983, "b": 5.824, "c": 5.199}, "vCPU_hours": 4.4, "longest_run": "Our DFT code, PBE0 relaxation (36 atoms, 9 k-points, 10 steps): 13 min on 16 vCPUs (AMD EPYC)"}, {"method": "r²SCAN0", "program": "our DFT code", "values": {"volume": 12.37, "a": 14.937, "b": 5.746, "c": 5.189}, "vCPU_hours": 3.0, "longest_run": "Our DFT code, r²SCAN0 relaxation (36 atoms, 9 k-points, 5 steps): 6.7 min on 16 vCPUs (AMD EPYC)"}, {"method": "r²SCANh", "program": "our DFT code", "values": {"volume": 12.49, "a": 14.97, "b": 5.77, "c": 5.204}, "vCPU_hours": 2.1, "longest_run": "Our DFT code, r²SCANh relaxation (36 atoms, 9 k-points, 4 steps): 4.8 min on 16 vCPUs (AMD EPYC)"}]}, "without_a_value": [{"methods": ["r²SCAN-L in VASP"], "why": "Our set-up doesn't run it."}, {"methods": ["OFR2 in VASP"], "why": "Our set-up doesn't run it."}]}